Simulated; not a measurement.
{"formula": "CoNi7Si8", "space_group": "P-1", "property": "surface energy and work function", "of": {"face": "(0 1 -1)", "terminations": ["Ni, with Si at 0.13 Å, Si at 0.28 Å and Ni at 0.47 Å beneath it as cut", "Si, with Ni at 0.17 Å, Ni at 0.56 Å, Si at 0.79 Å, Ni at 0.96 Å, Si at 1.12 Å, Si at 1.28 Å and Co at 1.44 Å beneath it as cut"]}, "method": {"name": "r²SCAN on a slab", "program": "dft", "known_error": "In our r²SCAN tests, work functions were 0.2 eV too low on average and up to 0.7 (37 faces of 16 crystals), and five elements' mean surface energies within 21% of measurement; compounds' are untested."}, "notes": ["The slab has no spin, so any moment that Co or Ni would take up at the face is left out.", "The surface stress is rough: in our test on one face of a metal, it went from 0.8 to 1.9 N/m with the mesh and the thickness.", "The cut breaks 26.0 Ni–Si (2.25 to 2.41 Å), 8.7 Ni–Ni (2.64 to 2.69 Å), 6.9 Si–Si (2.63 to 2.65 Å), 1.7 Co–Ni (2.72 Å) and 1.7 Co–Si (2.24 Å) bonds per nm², for the two new faces together.", "The slab's two sides differ, so its energy and stress are their means, and any pair of numbers is in the order of the terminations.", "The slab is bare and stoichiometric. A learned potential (PET-OMat) chose its cut and starting positions, from which r²SCAN relaxed it, with its middle held. A reconstruction may have been missed, and no other thickness was tried.", "The remaining notes are on the crystal's structure and ground state.", "r²SCAN puts the magnetic metals Cr, Fe and Co too low in energy beside many of their compounds, so one that has been made can seem unstable, most of all where that element is among its competing phases."], "structure": {"cell": {"a": 7.584, "b": 7.594, "c": 8.358, "alpha": 114.41, "beta": 114.36, "gamma": 95.2}, "sites": [["Co", "2i", 0.0947, 0.2865, 0.374], ["Ni", "2i", 0.0367, 0.3459, 0.8735], ["Ni", "2i", 0.1533, 0.9639, 0.1242], ["Ni", "2i", 0.2126, 0.9029, 0.6225], ["Ni", "2i", 0.2856, 0.5969, 0.3752], ["Ni", "2i", 0.3476, 0.5366, 0.8774], ["Ni", "2i", 0.4047, 0.2145, 0.6269], ["Ni", "2i", 0.4658, 0.1552, 0.1263], ["Si", "2i", 0.0152, 0.4361, 0.6228], ["Si", "2i", 0.0686, 0.9912, 0.3747], ["Si", "2i", 0.1823, 0.265, 0.1284], ["Si", "2i", 0.2335, 0.8173, 0.873], ["Si", "2i", 0.262, 0.6828, 0.1252], ["Si", "2i", 0.3176, 0.2359, 0.8755], ["Si", "2i", 0.4259, 0.51, 0.6218], ["Si", "2i", 0.4865, 0.0684, 0.3751]], "relaxed_in": "r²SCAN", "starting_structure": "an ordered model of a disordered alloy, made by putting other elements into a structure from the Materials Project or the Crystallography Open Database and relaxing it with the learned potential PET-OMat", "slab": {"atoms": 64, "thickness_A": 13.1, "surface_cell": {"a": 7.58, "b": 8.36, "gamma": 114.4}}}, "values": {"mean_surface_energy_J_per_m2": 2.05, "work_function_eV": [4.75, 4.78], "mean_tensile_surface_stress_averaged_over_directions_N_per_m": 2.1, "outer_atoms_move_out_from_slab_middle_A": [{"Ni": -0.27}, {"Si": -0.41}]}, "ground_state": {"method": "r²SCAN", "program": "dft", "energy_above_hull_meV_per_atom": 2, "magnetic_order": "none"}, "notes_on_the_results": {"notes": ["Another cut of this face gives 2.05 J/m², as the mean of its two sides.", "Another cut of this face gives 2.11 J/m²."]}, "run_times": {"this_property": ["The learned potential PET-OMat, first guess at the structure, which DFT may not use (32 atoms): 16 s on 4 vCPUs (Intel Xeon).", "The learned potential PET-OMat, screening and relaxations of candidate slabs, 4 runs (at most 112 atoms): from 44 s (1 face) to 3.5 min (14 faces) on 16 vCPUs, summing to 6.5 min.", "r²SCAN relaxation in a fixed cell, 6 runs (64 atoms, 25 k-points, cell with vacuum): from 76 s (5 steps) to 2.8 min (6 steps) on 16 vCPUs (AMD EPYC), summing to 10 min.", "r²SCAN single point, 9 runs: from 91 s (32 atoms, 560 k-points) to 3.5 min (64 atoms, 56 k-points, cell with vacuum) on 16 vCPUs (AMD EPYC), summing to 20 min.", "Together these used 9.9 vCPU-hours.", "These runs were for 6 cuts of its faces together."]}}